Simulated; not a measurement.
{"material": "Hf0.5Zr0.5O2 with Sr on 3.12% of the cation sites, compensating vacancies on 1.56% of the O sites and uncompensated vacancies on 3.12% of the O sites, stress-free", "wanted": "its permittivity, stiffness and piezoelectric constants", "series": ["Hf0.5Zr0.5O2 with 1 Sr on cation sites, 1 anion vacancy and n uncompensated anion vacancies, in a cell of 32 formula units, stress-free: the number n changes", "Hf0.5Zr0.5O2 with 1 X on cation sites, 1 anion vacancy and 2 uncompensated anion vacancies, in a cell of 32 formula units, stress-free: the element X changes", "Fluorite oxides with 1 Sr on cation sites, 1 anion vacancy and 2 uncompensated anion vacancies, in a cell of 32 formula units, stress-free: the host changes"], "method": "Plane-wave PAW DFT in our DFT code, at 0 K, in a neutral periodic cell of 32 formula units, Zr16Hf15SrO61, with a smooth cutoff centred at 570 eV (510 in HSE06). Structures were searched with the learned potential PET-MAD, and relaxed on the forces of r²SCAN+rVV10. The cations are in one fixed quasi-random arrangement. Vacancies and guest anions are on the lowest sites that a search of each stress-free phase found. The search for the tetragonal phase leans against forms in which Hf and Zr lose their eighth bond, so such a form can lie lower. The cell's edges are relaxed and its angles held, but for the monoclinic one. Values in r²SCAN, PBEsol, LDA and HSE06 are each relaxed again in that functional, on its own lattice. Gaps are between the last filled and the first empty level on four k-points that include Γ, after a search for lower electronic states. Optical permittivities and Born charges are by perturbation theory, on k-points that our DFT code refines. The ions' harmonic response, the stiffness and the Berry phases are by finite differences on the k-point (¼, ¼, ¼), and in HSE06 on those four points.", "definitions": "Permittivities are relative and at fixed strain, stiffnesses are at fixed field, and piezoelectric constants are the proper ones. All are those of one domain, with no part from moving walls, hopping defects or a change of phase. Axes 1, 2 and 3 are x, y and z, which lie along or near each cell's a, b and c. In the polar phase a is the long axis, and c points along the polarisation as counted from the fluorite structure. The tetragonal phase has a cell like the fluorite's, and its fourfold axis is that of its largest shift, which is usually a. d33f is along c, with the plane across it clamped. A mean is a third of the trace. The effective polar frequency is that at which one vibration with all the Born charges' strength would give the ions' part of the permittivity. The shifts are means along axis 3, for a field or a strain along it, and linearity is tested only there. Coordinations are Hoppe's effective ones.", "known_errors": ["Mean errors of r²SCAN+rVV10 against measurements at room temperature, with marks that were set beforehand: monoclinic and polar fluorites' static permittivity, 17% on 4 values (mark 25%); bulk yttria-stabilised zirconia's static permittivity, 21% on 4 values (mark 20%) and 44% on 1 change with doping, which misses; doped tetragonal and cubic films' static permittivity, 41% on 6 values (mark 25%), which misses; yttria-stabilised zirconia's optical permittivity, 9% on 1 value (mark 10%).", "For HfO2 and its alloys alone, the sizes were off by these amounts: static permittivity −31 to +145% (8 values).", "For ZrO2 and its alloys alone, the sizes were off by these amounts: static permittivity −11 to +27% (6 values); optical permittivity +9% (1 value).", "Laboratories differ by up to about half on these permittivities. Stiffnesses, piezoelectric constants, strained films and uncompensated vacancies weren't checked against measurements.", "Against denser k-meshes, in one or two doped cells, the semilocal permittivities, stiffnesses and e33 moved by 0.2% at most, and the shears' e by under 2%, but the one k-point splits tetragonal HfO2's two equal principal values by up to 6%.", "In 16 polar cells VASP, along our DFT code's patterns of shifts, differed on average by 2.9% in the ions' part of ε33, 3.7% in e33 and 0.6% in C33.", "In 3 doped hafnias, the standard deviation between two or three quasi-random arrangements was 0 to 2% in the monoclinic phase's mean static permittivity, 1 to 5% in the polar one's, 18 to 39% in the tetragonal one's and 7 to 43% in e33.", "In 5 doped zirconias, the standard deviation between two or three quasi-random arrangements was 0 to 1% in the monoclinic phase's mean static permittivity, 1 to 10% in the polar one's, 2 to 7% in the tetragonal one's and 3 to 32% in e33."], "doubts": ["Some of these results are doubtful; see the notes after them."], "phases": {"polar orthorhombic (Pca2₁)": {"mean_static_permittivity": {"r²SCAN+rVV10": 24.1, "r²SCAN": 24.9, "PBEsol": 25.6, "LDA": 24.1, "HSE06": 24.1}, "static_permittivity_11_22_33": {"r²SCAN+rVV10": [21.6, 25.3, 25.4], "r²SCAN": [22.3, 26.3, 26.3], "PBEsol": [23.2, 27.3, 26.4], "LDA": [21.5, 25.7, 25.2], "HSE06": [21.7, 25.0, 25.6]}, "mean_optical_permittivity": {"r²SCAN+rVV10": 5.25, "r²SCAN": 5.23, "PBEsol": 5.8, "LDA": 5.85, "HSE06": 4.84}, "e33_C_per_m2": {"r²SCAN+rVV10": -1.32, "r²SCAN": -1.12, "PBEsol": -1.24, "LDA": -1.5, "HSE06": -1.0}, "e31_C_per_m2": {"r²SCAN+rVV10": -1.02, "r²SCAN": -1.15, "PBEsol": -0.93, "LDA": -0.76, "HSE06": -1.07}, "e32_C_per_m2": {"r²SCAN+rVV10": -1.36, "r²SCAN": -1.3, "PBEsol": -1.26, "LDA": -1.3, "HSE06": -1.18}, "e15_C_per_m2": {"r²SCAN+rVV10": 0.0, "r²SCAN": 0.01, "PBEsol": 0.04, "LDA": 0.03, "HSE06": 0.06}, "e24_C_per_m2": {"r²SCAN+rVV10": 0.73, "r²SCAN": 0.75, "PBEsol": 0.78, "LDA": 0.78, "HSE06": 0.68}, "d33_pm_per_V": {"r²SCAN+rVV10": -2.5, "r²SCAN": -1.8, "PBEsol": -2.5, "LDA": -3.5, "HSE06": -1.5}, "d31_pm_per_V": {"r²SCAN+rVV10": -1.1, "r²SCAN": -2.0, "PBEsol": -0.9, "LDA": 0.2, "HSE06": -2.0}, "d32_pm_per_V": {"r²SCAN+rVV10": -2.4, "r²SCAN": -2.2, "PBEsol": -2.3, "LDA": -2.3, "HSE06": -1.9}, "d15_pm_per_V": {"r²SCAN+rVV10": 0.0, "r²SCAN": 0.2, "PBEsol": 0.7, "LDA": 0.5, "HSE06": 1.1}, "d24_pm_per_V": {"r²SCAN+rVV10": 8.7, "r²SCAN": 9.1, "PBEsol": 10.0, "LDA": 9.6, "HSE06": 8.1}, "d33f_pm_per_V": {"r²SCAN+rVV10": -3.68, "r²SCAN": -3.11, "PBEsol": -3.63, "LDA": -4.25, "HSE06": -2.68}, "C11_C22_C33_GPa": {"r²SCAN+rVV10": [359, 376, 365], "r²SCAN": [339, 374, 366], "PBEsol": [345, 360, 348], "LDA": [382, 379, 361], "HSE06": [332, 383, 375]}, "C23_C13_C12_GPa": {"r²SCAN+rVV10": [126, 116, 145], "r²SCAN": [125, 107, 135], "PBEsol": [123, 114, 141], "LDA": [133, 132, 160], "HSE06": [125, 102, 131]}, "C44_C55_C66_GPa": {"r²SCAN+rVV10": [85, 82, 118], "r²SCAN": [83, 76, 114], "PBEsol": [78, 77, 112], "LDA": [83, 86, 120], "HSE06": [85, 73, 114]}, "Hill_bulk_and_shear_moduli_GPa": {"r²SCAN+rVV10": [208, 103], "r²SCAN": [201, 100], "PBEsol": [200, 97], "LDA": [218, 103], "HSE06": [199, 101]}, "gap_eV": {"r²SCAN+rVV10": 1.29, "r²SCAN": 1.3, "PBEsol": 0.98, "LDA": 0.89, "HSE06": 1.91}, "lattice_constants_A": {"r²SCAN+rVV10": [5.239, 5.05, 5.084], "r²SCAN": [5.253, 5.062, 5.099], "PBEsol": [5.229, 5.044, 5.077], "LDA": [5.182, 5.007, 5.034], "HSE06": [5.245, 5.056, 5.093]}, "what_explains_them_in_r²SCAN+rVV10": {"volume_per_cation_site_A3": 33.63, "density_g_per_cm3": 8.025, "by_element": {"Sr": {"coordination": 5.8, "bond_A": 2.463, "bader_charge_e": 1.52, "mean_born_charge_e": 2.33, "shift_against_O_pm_per_MV_per_cm": 0.61, "shift_against_O_pm_per_percent_of_strain": -1.09}, "Hf": {"coordination": 6.6, "bond_A": 2.126, "bader_charge_e": 2.71, "mean_born_charge_e": 5.27, "shift_against_O_pm_per_MV_per_cm": 0.83, "shift_against_O_pm_per_percent_of_strain": -1.04}, "Zr": {"coordination": 6.3, "bond_A": 2.142, "bader_charge_e": 2.56, "mean_born_charge_e": 5.09, "shift_against_O_pm_per_MV_per_cm": 0.9, "shift_against_O_pm_per_percent_of_strain": -1.04}, "O": {"coordination": 3.4, "bond_A": 2.136, "bader_charge_e": -1.36, "mean_born_charge_e": -2.67}}, "largest_shear_stress_that_the_held_shape_leaves_GPa": 0.5, "anions'_mean_polar_shift_A": 0.275, "vacancies'_and_guest_anions'_sites": [{"what": "anion vacancy", "bonded_sites": ["Zr", "Zr", "Zr", "Zr"], "nearest_dopant_A": 4.0, "nearest_vacancy_A": 2.8}, {"what": "anion vacancy", "bonded_sites": ["Hf", "Sr", "Zr", "Zr"], "nearest_dopant_A": 2.1, "nearest_vacancy_A": 3.4}, {"what": "anion vacancy", "bonded_sites": ["Hf", "Sr", "Zr"], "nearest_dopant_A": 2.0, "nearest_vacancy_A": 2.8}], "effective_polar_frequency_per_cm": 299, "ions'_part_of_the_permittivity_33": {"linear": 20.3, "between fields of ±1 MV/cm": 20.3}, "with_the_ions_clamped": {"e33_C_per_m2": 0.61, "C33_GPa": 418}, "ions'_part_of_e33_C_per_m2": {"linear": -1.92, "between strains of ±0.5%": -1.93}}}, "tetragonal (P4₂/nmc)": {"mean_static_permittivity": {"r²SCAN+rVV10": 32.8, "r²SCAN": 33.0, "PBEsol": 33.8, "LDA": 33.1, "HSE06": 35.6}, "static_permittivity's_principal_values": {"r²SCAN+rVV10": [26.2, 33.5, 38.5], "r²SCAN": [25.9, 35.3, 38.0], "PBEsol": [27.5, 35.3, 38.7], "LDA": [27.5, 34.0, 37.8], "HSE06": [27.5, 34.5, 44.7]}, "mean_optical_permittivity": {"r²SCAN+rVV10": 5.3, "r²SCAN": 5.27, "PBEsol": 5.86, "LDA": 5.94, "HSE06": 4.88}, "Hill_bulk_and_shear_moduli_GPa": {"r²SCAN+rVV10": [201, 77]}, "gap_eV": {"r²SCAN+rVV10": 1.5, "r²SCAN": 1.53, "PBEsol": 1.16, "LDA": 1.06, "HSE06": 2.22}, "lattice_constants_A": {"r²SCAN+rVV10": [5.148, 5.094, 5.091], "r²SCAN": [5.168, 5.106, 5.101], "PBEsol": [5.136, 5.087, 5.084], "LDA": [5.082, 5.045, 5.045], "HSE06": [5.165, 5.097, 5.09]}, "share_of_Hf_and_Zr_with_eight_bonds_of_those_that_vacancies_allow": {"r²SCAN+rVV10": 0.46, "r²SCAN": 0.46, "PBEsol": 0.41, "LDA": 0.52, "HSE06": 0.52}, "what_explains_them_in_r²SCAN+rVV10": {"volume_per_cation_site_A3": 33.38, "density_g_per_cm3": 8.085, "by_element": {"Sr": {"coordination": 7.5, "bond_A": 2.511, "bader_charge_e": 1.6, "mean_born_charge_e": 2.6, "shift_against_O_pm_per_MV_per_cm": 1.49}, "Hf": {"coordination": 6.6, "bond_A": 2.13, "bader_charge_e": 2.73, "mean_born_charge_e": 5.34, "shift_against_O_pm_per_MV_per_cm": 1.12}, "Zr": {"coordination": 6.4, "bond_A": 2.156, "bader_charge_e": 2.55, "mean_born_charge_e": 5.09, "shift_against_O_pm_per_MV_per_cm": 1.52}, "O": {"coordination": 3.4, "bond_A": 2.146, "bader_charge_e": -1.37, "mean_born_charge_e": -2.69}}, "largest_shear_stress_that_the_held_shape_leaves_GPa": 0.9, "anions'_mean_tetragonal_shift_along_a_b_c_A": [0.22, 0.01, 0.09], "vacancies'_and_guest_anions'_sites": [{"what": "anion vacancy", "bonded_sites": ["Zr", "Zr", "Zr", "Zr"], "nearest_dopant_A": 4.2, "nearest_vacancy_A": 3.3}, {"what": "anion vacancy", "bonded_sites": ["Hf", "Zr", "Zr", "Zr"], "nearest_dopant_A": 4.0, "nearest_vacancy_A": 5.3}, {"what": "anion vacancy", "bonded_sites": ["Hf", "Hf", "Sr", "Zr"], "nearest_dopant_A": 2.1, "nearest_vacancy_A": 3.3}], "effective_polar_frequency_per_cm": 248, "ions'_part_of_the_permittivity_33": {"linear": 32.1, "between fields of ±1 MV/cm": 34.0}}}, "monoclinic (P2₁/c)": {"mean_static_permittivity": {"r²SCAN+rVV10": 19.0, "r²SCAN": 19.3, "PBEsol": 20.3, "LDA": 19.6, "HSE06": 18.5}, "static_permittivity's_principal_values": {"r²SCAN+rVV10": [15.6, 19.9, 21.5], "r²SCAN": [16.0, 20.2, 21.8], "PBEsol": [16.7, 20.9, 23.3], "LDA": [16.0, 20.0, 22.9], "HSE06": [15.6, 19.2, 20.6]}, "mean_optical_permittivity": {"r²SCAN+rVV10": 5.24, "r²SCAN": 5.17, "PBEsol": 5.88, "LDA": 6.06, "HSE06": 4.73}, "Hill_bulk_and_shear_moduli_GPa": {"r²SCAN+rVV10": [161, 90]}, "gap_eV": {"r²SCAN+rVV10": 1.04, "r²SCAN": 1.09, "PBEsol": 0.76, "LDA": 0.66, "HSE06": 1.69}, "lattice_constants_A": {"r²SCAN+rVV10": [5.266, 5.11, 5.217], "r²SCAN": [5.306, 5.136, 5.213], "PBEsol": [5.274, 5.112, 5.204], "LDA": [5.215, 5.065, 5.172], "HSE06": [5.31, 5.142, 5.195]}, "what_explains_them_in_r²SCAN+rVV10": {"angles_deg": [90.0, 90.0, 98.8], "volume_per_cation_site_A3": 34.68, "density_g_per_cm3": 7.781, "by_element": {"Sr": {"coordination": 5.1, "bond_A": 2.45, "bader_charge_e": 1.52, "mean_born_charge_e": 2.53, "shift_against_O_pm_per_MV_per_cm": 0.62}, "Hf": {"coordination": 6.5, "bond_A": 2.121, "bader_charge_e": 2.66, "mean_born_charge_e": 5.14, "shift_against_O_pm_per_MV_per_cm": 0.54}, "Zr": {"coordination": 6.4, "bond_A": 2.138, "bader_charge_e": 2.58, "mean_born_charge_e": 5.04, "shift_against_O_pm_per_MV_per_cm": 0.54}, "O": {"coordination": 3.4, "bond_A": 2.132, "bader_charge_e": -1.36, "mean_born_charge_e": -2.63}}, "largest_shear_stress_that_the_held_shape_leaves_GPa": 0.5, "vacancies'_and_guest_anions'_sites": [{"what": "anion vacancy", "bonded_sites": ["Hf", "Sr", "Zr", "Zr"], "nearest_dopant_A": 2.2, "nearest_vacancy_A": 3.0}, {"what": "anion vacancy", "bonded_sites": ["Hf", "Hf", "Zr", "Zr"], "nearest_dopant_A": 6.0, "nearest_vacancy_A": 4.2}, {"what": "anion vacancy", "bonded_sites": ["Hf", "Sr", "Zr"], "nearest_dopant_A": 2.1, "nearest_vacancy_A": 3.0}], "effective_polar_frequency_per_cm": 346, "ions'_part_of_the_permittivity_33": {"linear": 14.7, "between fields of ±1 MV/cm": 14.7}}}}, "changes": {"from": "Hf0.5Zr0.5O2 with Sr on 3.12% of the cation sites and compensating vacancies on 1.56% of the O sites, stress-free", "the polar phase's mean static permittivity": {"r²SCAN+rVV10": 1.0, "r²SCAN": 1.0, "PBEsol": 1.1, "LDA": 1.1, "HSE06": 1.1, "methods_agree_on_the_sign": "yes"}, "the polar phase's e33, in C/m²": {"r²SCAN+rVV10": 0.17, "r²SCAN": 0.2, "PBEsol": 0.15, "LDA": 0.1, "HSE06": 0.27, "methods_agree_on_the_sign": "yes"}, "the polar phase's d33 with its plane clamped, in pm/V": {"r²SCAN+rVV10": 0.34, "r²SCAN": 0.42, "PBEsol": 0.25, "LDA": 0.08, "HSE06": 0.6, "methods_agree_on_the_sign": "yes"}, "the tetragonal phase's mean static permittivity": {"r²SCAN+rVV10": -4.6, "r²SCAN": 0.3, "PBEsol": -32.4, "LDA": -17.3, "HSE06": 4.1, "methods_agree_on_the_sign": "no", "note": "In at least one method the other case's tetragonal cell is far from its pure phase."}, "the monoclinic phase's mean static permittivity": {"r²SCAN+rVV10": 0.4, "r²SCAN": 0.2, "PBEsol": 0.7, "LDA": 1.1, "HSE06": 0.2, "methods_agree_on_the_sign": "too close to tell"}}, "r²SCAN+rVV10_structure_of_the_polar_phase": {"cell_A": [[10.478, 0.0, 0.0], [0.0, 10.1, 0.0], [0.0, 0.0, 10.168]], "fractional_positions": {"Sr": "0.0056 0.0059 0.9916", "Hf": "0.9810 0.9883 0.5083; 0.0152 0.7598 0.2516; 0.9830 0.4950 0.4984; 0.0157 0.2611 0.7430; 0.7331 0.7572 0.5018; 0.7295 0.2564 0.5001; 0.5163 0.7567 0.7497; 0.5166 0.7598 0.2518; 0.4880 0.4948 0.9993; 0.4822 0.4908 0.4985; 0.5173 0.2608 0.7489; 0.2636 0.9871 0.2546; 0.2349 0.7539 0.0003; 0.2310 0.7590 0.5035; 0.2526 0.2605 0.9859", "Zr": "0.0127 0.7564 0.7559; 0.9868 0.4842 0.0027; 0.9952 0.2587 0.2561; 0.7642 0.9899 0.7477; 0.7705 0.9899 0.2564; 0.7389 0.7616 0.0026; 0.7668 0.4916 0.7521; 0.7647 0.4965 0.2473; 0.7321 0.2574 0.0015; 0.4823 0.9895 0.0017; 0.4827 0.9895 0.5016; 0.5146 0.2571 0.2519; 0.2644 0.9880 0.7530; 0.2644 0.4947 0.7448; 0.2628 0.4939 0.2475; 0.2312 0.2540 0.4911", "O": "0.8639 0.8545 0.8722; 0.8792 0.8511 0.6248; 0.8673 0.8536 0.3802; 0.8776 0.8499 0.1326; 0.9337 0.5829 0.8202; 0.8157 0.5881 0.5693; 0.9310 0.5936 0.3250; 0.8168 0.5844 0.0655; 0.8712 0.3473 0.8810; 0.8820 0.3540 0.6217; 0.8594 0.3545 0.3696; 0.9243 0.0951 0.7888; 0.8085 0.0846 0.5600; 0.9348 0.0847 0.3325; 0.8469 0.1379 0.1081; 0.6109 0.8921 0.8759; 0.6298 0.8906 0.6246; 0.6160 0.8943 0.3759; 0.6355 0.8988 0.1250; 0.6825 0.6593 0.8183; 0.5655 0.6572 0.5704; 0.6822 0.6636 0.3213; 0.5675 0.6592 0.0741; 0.6172 0.3964 0.8745; 0.6324 0.3926 0.6250; 0.6125 0.3936 0.3761; 0.6370 0.3916 0.1252; 0.6770 0.1562 0.8266; 0.5645 0.1576 0.5756; 0.6779 0.1576 0.3257; 0.5666 0.1555 0.0744; 0.3618 0.8562 0.8772; 0.3811 0.8540 0.6274; 0.3663 0.8517 0.3769; 0.3870 0.8547 0.1261; 0.4325 0.5931 0.8233; 0.3181 0.5915 0.5681; 0.4308 0.5887 0.3159; 0.3141 0.5805 0.0660; 0.3726 0.3601 0.8679; 0.3842 0.3544 0.6206; 0.3618 0.3577 0.3697; 0.3868 0.3543 0.1190; 0.4226 0.1010 0.8295; 0.3124 0.0885 0.5685; 0.4281 0.0900 0.3221; 0.3000 0.0876 0.0730; 0.1292 0.8925 0.6329; 0.1154 0.8930 0.3811; 0.1434 0.8781 0.1325; 0.1829 0.6595 0.8225; 0.0689 0.6563 0.5714; 0.1835 0.6575 0.3266; 0.0735 0.6431 0.0843; 0.1255 0.3925 0.8676; 0.1335 0.3927 0.6169; 0.1089 0.3956 0.3654; 0.1175 0.3410 0.1085; 0.1642 0.1445 0.8426; 0.0667 0.1591 0.5694; 0.1744 0.1557 0.3122"}}, "notes_on_the_results": {"doubts": ["In every method the tetragonal cell has distorted with the cell's own period, and only 41 to 52% of the Hf and Zr that could have eight bonds keep them. That can halve its permittivity."]}, "run_times": ["one phase's search with PET-MAD, and its r²SCAN+rVV10 relaxations in our DFT code, 3 runs (95 atoms): 459 to 1,059 s each on 4 vCPUs (AMD EPYC).", "one phase's search with PET-MAD, and its r²SCAN+rVV10 relaxations in our DFT code, 3 runs (95 atoms): 551 to 1,806 s each on 8 vCPUs (AMD EPYC).", "r²SCAN+rVV10 single points in our DFT code with a vacancy on each distinct site, and relaxations with steps from PET-MAD, 6 runs (93 to 94 atoms): 2,049 to 4,671 s each on 8 vCPUs (AMD EPYC, Intel Xeon).", "r²SCAN+rVV10 relaxations and responses to fields and strains, for 3 phases, in our DFT code (93 atoms): 252 s on one H100.", "the phases relaxed again in r²SCAN, in our DFT code, with steps from PET-MAD (93 atoms): 733 s on 8 vCPUs (Intel Xeon).", "r²SCAN relaxations and responses to fields and strains, for 3 phases, in our DFT code (93 atoms): 3,706 s on 16 vCPUs (Intel Xeon).", "the phases relaxed again in PBEsol, in our DFT code, with steps from PET-MAD (93 atoms): 963 s on 8 vCPUs (Intel Xeon).", "PBEsol relaxations and responses to fields and strains, for 3 phases, in our DFT code (93 atoms): 2,984 s on 16 vCPUs (Intel Xeon).", "the phases relaxed again in LDA, in our DFT code, with steps from PET-MAD (93 atoms): 563 s on 8 vCPUs (Intel Xeon).", "LDA relaxations and responses to fields and strains, for 3 phases, in our DFT code (93 atoms): 2,507 s on 16 vCPUs (Intel Xeon).", "HSE06 relaxations and responses to fields and strains, for 3 phases, in our DFT code (93 atoms): 567 s on one H100."]}